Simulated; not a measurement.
{"formula": "Ti3VS6", "space_group": "R-3", "property": "plasma frequency and Fermi velocity", "method": {"name": "r²SCAN", "program": "The DFT code and BoltzTraP2 26.3.1", "known_error": "In our tests on 28 metals, its plasma frequencies missed the measured ones by 13% in the median and were mostly too high, most of all in the magnets Fe and FeSn, at 1.7 and 2.6 times the measured."}, "notes": ["BoltzTraP2 interpolated the bands from 820 irreducible k-points. The sums over the Fermi surface are at 300 K, without spin–orbit coupling, averaged over magnetic domains. The plasma frequency is Drude's, unscreened. All electrons are taken to have one mean free path λ, which isn't calculated. Correlations that make electrons heavier are left out.", "These are the figures of the magnetic order that is given, and can change much with that order.", "The remaining notes are on the crystal's structure and ground state.", "Without a U, r²SCAN can turn an insulating sulfide or selenide with moments into a metal, as r²SCAN did GaV₄S₈ in our tests, though most such metals had no gap in HSE06 either.", "r²SCAN can give a metal moments that are too large, or that the real one lacks, and can choose the wrong order."], "caution": "The crystal's structure or ground state is in some doubt; see the notes after the results.", "values": {"plasma_frequency_eV": 1.8, "rms_fermi_velocity_1e5_m_per_s": 2.26, "resistivity_times_mean_free_path_1e-16_ohm_m2": 36.6, "lowest_plasma_frequency_eV": 0.95, "highest_plasma_frequency_eV": 2.1, "resistivity_times_mean_free_path_along_best_axis_1e-16_ohm_m2": 27.6, "resistivity_times_mean_free_path_along_worst_axis_1e-16_ohm_m2": 107}, "structure": {"cell": {"a": 5.921, "c": 17.581}, "sites": [["Ti", "3a", 0, 0, 0], ["Ti", "6c", 0, 0, 0.3298], ["V", "3b", 0, 0, 0.5], ["S", "18f", 0.003, 0.3381, 0.2509]], "relaxed_in": "r²SCAN", "starting_structure": "a calculated one from the Materials Project"}, "ground_state": {"method": "r²SCAN", "program": "dft", "energy_above_hull_meV_per_atom": 0, "magnetic_order": "antiferromagnetic"}, "notes_on_the_results": {"notes": ["The plasma frequency is 2.10 eV in the ab plane and 0.95 along c, with a root mean square of 1.80. On their own k-mesh, these sums have 0.43 states per eV and atom at the Fermi level.", "The resistivity times λ is 27.6 × 10⁻¹⁶ Ω m² in the ab plane and 107 along c, with a harmonic mean of 36.6.", "The remaining notes are on the crystal's structure and ground state.", "In its magnetic order, a distortion strains the crystal by up to 0.3% and shifts atoms by up to 0.03 Å, which is averaged out in the structure that is given."]}, "run_times": {"this_property": ["r²SCAN single point with band energies, 6 runs (20 atoms, 324 k-points, spin-polarised): from 81 s (bands at 114 k-points) to 2.6 min (bands at 320 k-points) on 16 vCPUs (AMD EPYC), summing to 12 min.", "BoltzTraP2, band interpolation and Boltzmann transport, 3 runs (20 atoms, 14 bands): from 3 s (114 irreducible k-points) to 6 s (820 irreducible k-points) on 4 vCPUs (AMD EPYC), summing to 13 s.", "Together these used 3.2 vCPU-hours."]}}